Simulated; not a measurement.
{"formula": "RbErS2", "space_group": "R-3m", "property": "Seebeck coefficient against doping and temperature", "of": {"carriers": "electrons"}, "method": {"name": "Boltzmann equation at a constant relaxation time, on r²SCAN's bands with spin–orbit coupling and without rVV10", "program": "VASP 6.6.1 and BoltzTraP2 26.3.1", "known_error": "In our only tests with gaps over 1 eV in r²SCAN, on three oxides and TiCoSb, whose gaps reach 2.2 eV, it fell short of all 14 measured coefficients, typically by a third."}, "notes": ["The bands are VASP's, with its own PAW files, since our DFT code can't give spin–orbit coupling with the PAW files that we made to hold 4f in the core. So their gap without the coupling can differ from the ground state's.", "BoltzTraP2 interpolated the bands from 231 k-points that symmetry leaves distinct, and misses further points near the edges by about 1 meV.", "Each mass is that of one parabolic band with as many electrons and the same conductivity or Seebeck coefficient.", "The values without an axis are for grains of all orientations side by side.", "While one sign of carrier conducts, the coefficient depends on how the relaxation time changes with energy, and not on its length. The second set of values has scattering in proportion to the density of states, which in doped crystals missed measurements by more, nearly always falling short, and sometimes had the wrong sign.", "The highest power factor is sought among the dopings of 10¹⁷ to 10²¹ per cm³ that give the coefficient the carriers' own sign, and leave the Fermi level within 0.5 eV of the gap.", "Doping only moves the Fermi level in the static crystal's bands, which is crude at 10²¹ per cm³. Phonon drag and polarons are left out, and whether the crystal can be so doped or so heated isn't calculated.", "The remaining notes are on the crystal's structure and ground state.", "Er is calculated as trivalent, with its 4f electrons held in the core, so their moment and levels are left out. Its PAW file is pslibrary's, regenerated with an added f projector that was set by agreement with VASP.", "The gap in r²SCAN+rVV10 is usually too narrow, but the 4f levels that are left out, above all Pr's and Tb's, can really lie inside a wide gap, and make the real one narrower still."], "values": {"net_doping_per_cm3": [1e+18, 1e+19, 1e+20, 1e+21], "seebeck_coefficient_microvolt_per_K": {"300 K": [-529, -332, -151, -41], "600 K": [-620, -422, -230, -80], "900 K": [-674, -476, -282, -114]}, "seebeck_coefficient_with_scattering_by_density_of_states_microvolt_per_K": {"300 K": [-479, -284, -113, -22], "600 K": [-570, -372, -184, -46], "900 K": [-622, -424, -230, -71]}, "seebeck_coefficient_by_axis_microvolt_per_K": {"a": {"300 K": [-530, -333, -152, -42], "600 K": [-622, -424, -232, -83], "900 K": [-678, -480, -285, -120]}, "c": {"300 K": [-527, -331, -149, -37], "600 K": [-616, -418, -225, -70], "900 K": [-664, -466, -271, -95]}}, "conductivity_over_relaxation_time_1e18_per_ohm_m_s": {"300 K": [0.053, 0.53, 5.3, 47], "600 K": [0.051, 0.51, 5.1, 47], "900 K": [0.05, 0.49, 4.9, 46]}, "conductivity_over_relaxation_time_by_axis_1e18_per_ohm_m_s": {"a": {"300 K": [0.059, 0.59, 5.8, 54], "600 K": [0.057, 0.57, 5.7, 54], "900 K": [0.056, 0.56, 5.5, 53]}, "c": {"300 K": [0.042, 0.42, 4.1, 35], "600 K": [0.04, 0.4, 3.9, 33], "900 K": [0.037, 0.37, 3.6, 31]}}, "fermi_level_above_the_conduction_band_bottom_eV": {"300 K": [-0.09, -0.03, 0.05, 0.26], "600 K": [-0.24, -0.12, 0.01, 0.25], "900 K": [-0.42, -0.24, -0.05, 0.23]}, "conductivity_mass_in_electron_masses": {"300 K": [0.53, 0.53, 0.54, 0.59], "600 K": [0.55, 0.55, 0.55, 0.6], "900 K": [0.57, 0.57, 0.57, 0.62]}, "seebeck_mass_in_electron_masses": {"300 K": [1.3, 1.3, 1.3, 1.4], "600 K": [1.3, 1.3, 1.3, 1.4], "900 K": [1.4, 1.4, 1.4, 1.4]}, "highest_power_factor_over_relaxation_time_1e10_W_per_m_K2_s": {"300 K": 12, "600 K": 33, "900 K": 60}, "doping_at_that_power_factor_per_cm3": {"300 K": 1e+20, "600 K": 4e+20, "900 K": 7e+20}, "seebeck_coefficient_at_that_power_factor_microvolt_per_K": {"300 K": -133, "600 K": -133, "900 K": -135}, "gap_of_these_bands_eV": 2.63}, "structure": {"cell": {"a": 3.998, "c": 22.811}, "sites": [["Rb", "3a", 0, 0, 0], ["Er", "3b", 0, 0, 0.5], ["S", "6c", 0, 0, 0.2307]], "relaxed_in": "r²SCAN+rVV10", "starting_structure": "a measured one from the Crystallography Open Database"}, "ground_state": {"method": "r²SCAN+rVV10", "program": "our DFT code", "energy_above_hull_meV_per_atom": 0, "magnetic_order_without_4f_moments": "none"}, "notes_on_the_results": {"notes": ["The bands have a gap of 2.63 eV, against a gap of 2.69 eV without spin–orbit coupling. The 4f electrons of Er are held in the core. That leaves out their moments, which would scatter the carriers, and their levels, which may lie in the gap and trap them.", "Within 0.3 eV of their bottom, the conduction bands have minima at the zone-boundary point k = (0, 0.5, 1) (3 valleys). Here k is in the reciprocal axes of the conventional cell. Valleys with a barrier of under 15 meV between them count as one."]}, "run_times": {"this_property": ["VASP, r²SCAN single point, 2 runs (4 atoms): 17 s (49 k-points, light settings) and 43 s (242 k-points) on 4 vCPUs (AMD EPYC).", "VASP, r²SCAN single point with band energies (4 atoms, 100 k-points, bands at 136 k-points): 2.0 min on 4 vCPUs (AMD EPYC).", "VASP, r²SCAN+SOC single point with band energies, 3 runs (4 atoms, 100 k-points): from 6.8 min (bands at 50 k-points) to 20 min (bands at 133 k-points) on 4 vCPUs (AMD EPYC), summing to 36 min.", "BoltzTraP2, band interpolation and Boltzmann transport (4 atoms, 4 bands, 231 irreducible k-points): 4 s on 4 vCPUs (AMD EPYC).", "BoltzTraP2, band interpolation and search for valleys (4 atoms, 4 bands, 231 irreducible k-points): 4 s on 4 vCPUs (AMD EPYC).", "Together these used 2.6 vCPU-hours."]}}